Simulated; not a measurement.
{"formula": "SrPbO3", "space_group": "Pnma", "property": "an insulator's optical gap, which is its quasiparticle gap less the exciton's binding", "method": {"name": "G₀W₀ with the Wannier–Mott model, starting from the crystal as relaxed in r²SCAN", "program": "dft", "as_run": ["Optical gap by G₀W₀, with the Wannier–Mott model in place of the Bethe–Salpeter equation, in the DFT code, from r²SCAN's states on its structure from r²SCAN. Spin–orbit coupling, phonons and the ions' screening are left out."], "by_quantity": ["optical gap: G₀W₀ and the Wannier–Mott model, for the lowest exciton, which may be dark or indirect; with the binding by the Wannier–Mott model"], "in_general": "The lowest singlet exciton's binding energy is taken off G₀W₀'s gap from r²SCAN, which copper can make 1 eV too low. Spin–orbit coupling, phonons and the ions' screening are left out. The result missed 45 measured optical gaps above 3 eV by 0.4 eV on average, against HSE06's 0.8. It was 0.3 eV too high in d⁰ and f⁰ oxides under 5 eV, probably partly because our basis is incomplete, and averaged 0.3 too low above 5 eV. The DFT code calculates the quasiparticle levels and solves the equation. Our own scripts extrapolate both in k-points and basis, subtract the binding from the gap, and use the Wannier–Mott formula for an exciton that is too wide.", "caveats": ["No parameter was fitted to measurement, but r²SCAN is G₀W₀'s usual start here because it came nearest to measured gaps in tests, which may have included this crystal."]}, "notes": ["Optical gap by G₀W₀, with the Wannier–Mott model in place of the Bethe–Salpeter equation, in the DFT code, from r²SCAN's states on its structure from r²SCAN. Spin–orbit coupling, phonons and the ions' screening are left out."], "caution": "Some of these results are doubtful; see the notes after them.", "structure": {"cell": {"a": 6.013, "b": 8.355, "c": 5.876}, "sites": [["Sr", "4c", 0.0491, 0.25, 0.4875], ["Pb", "4a", 0, 0, 0], ["O", "4c", 0.4639, 0.25, 0.597], ["O", "8d", 0.2045, 0.5511, 0.7016]], "relaxed_in": "r²SCAN", "starting_structure": "a measured one from the Crystallography Open Database"}, "values": {"optical_gap_by_G₀W₀_and_the_Wannier–Mott_model_in_eV": "1.42 (with the binding by the Wannier–Mott model)", "energy_of_the_lowest_direct_exciton_by_G₀W₀_and_the_Wannier–Mott_model_in_eV": 1.42, "excess_of_the_least_direct_gap_over_the_band_gap_by_G₀W₀_before_the_exciton_in_eV": 0, "binding_energy_of_the_exciton_that_the_optical_gap_counts_in_eV": "0.15 (by the Wannier–Mott model)", "band_gap_by_G₀W₀_before_the_exciton_in_eV": 1.57, "is_found_to_have_a_dark_or_weak_lowest_exciton_with_no_bright_line_within_0.4_eV_(counted_as_no_if_its_brightness_isn't_calculated)": false}, "notes_on_the_results": {"notes": ["Band gap by G₀W₀: 1.57 eV, direct, at Γ. Other k-points, in another valley or along a flat band, lie so near an edge in energy that whether the gap is direct is too close to tell. Taken at face value, the valence band is 0.02 eV lower at a point near k = (0, 0.33, 0) than at Γ. Here k is in the reciprocal axes of the conventional cell.", "The exciton is too wide for the equation's k-meshes, so its binding there isn't settled. The Wannier–Mott model stands in, with r²SCAN's masses and an electronic permittivity of 5.72 by perturbation theory. It gives a binding energy of 0.15 eV. The exciton's brightness isn't calculated.", "Optical gap: 1.42 eV, with a numerical error of about 0.09 eV.", "Spin–orbit coupling changes r²SCAN's gap by under 0.02 eV, which isn't included."], "on_the_method": {"caveats": ["The exciton is too wide for the equation's k-meshes, so its binding there isn't settled. The Wannier–Mott model stands in, with r²SCAN's masses and an electronic permittivity of 5.72 by perturbation theory. It gives a binding energy of 0.15 eV."], "uncertainty_of_the_calculation": {"optical gap": "0.09 eV"}}}, "run_times": {"this_calculation": ["G₀W₀@r²SCAN quasiparticle energies with their ground state, 2 runs (20 atoms): 26 s (3×3×3 k-mesh, 754 bands, 100 eV screening cutoff) and 1.9 min (2 k-points, 2,910 bands, 260 eV screening cutoff) on 16 vCPUs.", "G₀W₀@r²SCAN quasiparticle energies with their ground state (20 atoms, 54 k-points, 754 bands, 100 eV screening cutoff): 39 s on 60 vCPUs (AMD EPYC).", "G₀W₀@r²SCAN quasiparticle energies with their ground state, 3 runs (20 atoms, 2 k-points): from 13 s (754 bands, 100 eV screening cutoff) to 50 s (1,521 bands, 165 eV screening cutoff) on 4 vCPUs (Intel Xeon), summing to 89 s.", "r²SCAN single point with band energies (20 atoms, 36 k-points, bands at 14 k-points): 15 s on 4 vCPUs (Intel Xeon).", "r²SCAN single point with band energies, 2 runs (20 atoms, 144 k-points): 9 s (bands at 12 k-points) and 24 s (bands at 53 k-points) on 16 vCPUs.", "r²SCAN DFPT permittivity and Born charges with their ground state (20 atoms, 150 k-points, 600-point k-mesh for the field's response in a reduced basis): 8.6 min on 16 vCPUs (Intel Xeon).", "BSE@r²SCAN singlet and triplet excitons with their ground state and RPA screening, 4 runs (20 atoms, 20 valence and 2 conduction bands, 237 empty bands in the screening, 50 eV screening cutoff): from 42 s (24 k-points) to 8.9 min (108 k-points) on 16 vCPUs (Intel Xeon), summing to 13 min.", "r²SCAN+SOC single point with band energies (20 atoms, 36 k-points, with a search for the band edges over many further k-points): 23 s on 16 vCPUs (AMD EPYC).", "Together these used 7.3 vCPU-hours."]}}